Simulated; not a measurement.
{"formula": "C3H4KN7O", "space_group": "P2_1", "property": "electronic permittivity and Born charges", "method": {"name": "HSE06 perturbation theory, with the ions held, on the structure from r²SCAN+rVV10", "program": "dft", "known_error": "In our tests of HSE06 on 19 crystals without moments, the electronic permittivity was typically 2% from the measured one, and at worst 35% too low, but no tested crystal was molecular or hydrogen-bonded."}, "notes": ["The indices and the reflectance, at normal incidence, hold well below the gap and above the vibrations, and the polarisability is by Clausius and Mossotti's relation. A single permittivity is a mean over directions, and the single index and the reflectance follow from the mean electronic permittivity. The principal indices are listed lowest first, and the birefringence is their spread.", "Tensors have x along a and y in the plane of a and b, and a Born tensor is that of the atom at its site's listed position, with a row for each direction of the field. An element's sites are numbered in the structure's order.", "The structure's stability wasn't tested in HSE06.", "The remaining notes are on the crystal's structure and ground state.", "The gap in r²SCAN+rVV10 is typically 20 to 30% too narrow, by our tests."], "structure": {"cell": {"a": 3.61, "b": 12.369, "c": 7.589, "beta": 94.21}, "sites": [["K", "2a", 0.0134, 0, 0.165], ["C", "2a", 0.2068, 0.7942, 0.8429], ["C", "2a", 0.3597, 0.142, 0.8106], ["C", "2a", 0.3934, 0.7506, 0.0027], ["O", "2a", 0.4762, 0.5459, 0.5735], ["N", "2a", 0.038, 0.3092, 0.4167], ["N", "2a", 0.0788, 0.4017, 0.3354], ["N", "2a", 0.0725, 0.895, 0.8292], ["N", "2a", 0.1398, 0.739, 0.6923], ["N", "2a", 0.3669, 0.2399, 0.738], ["N", "2a", 0.4906, 0.6449, 0.024], ["N", "2a", 0.4778, 0.8116, 0.1445], ["H", "2a", 0.2544, 0.2661, 0.6133], ["H", "2a", 0.2491, 0.0714, 0.7418], ["H", "2a", 0.3308, 0.5062, 0.4805], ["H", "2a", 0.3495, 0.6145, 0.5917]], "relaxed_in": "r²SCAN+rVV10", "starting_structure": "a measured one from the Crystallography Open Database"}, "values": {"electronic_permittivity": 2.59, "refractive_index": 1.61, "principal_refractive_indices": [1.436, 1.622, 1.752], "birefringence": 0.316, "reflectance_below_the_gap": 0.054, "electronic_polarisability_Å3_per_formula_unit": 14.0, "electronic_permittivity_tensor": [[2.2, 0, 0.35], [0, 2.63, 0], [0.35, 0, 2.93]], "born_charges_e": [{"site": "K", "mean": 1.22, "tensor": [[1.13, 0.02, 0.01], [-0.02, 1.37, 0.04], [0.01, 0.1, 1.17]]}, {"site": "C1", "mean": 0.27, "tensor": [[0.25, -0.04, 0.04], [-0.04, 0.22, -0.04], [0.1, -0.08, 0.34]]}, {"site": "C2", "mean": 0.32, "tensor": [[0.12, -0.06, 0.08], [-0.02, 0.36, -0.18], [0.06, -0.24, 0.47]]}, {"site": "C3", "mean": 0.52, "tensor": [[0.33, -0.15, 0.23], [-0.17, 0.63, -0.19], [0.23, -0.29, 0.61]]}, {"site": "O", "mean": -1.2, "tensor": [[-0.88, -0.09, -0.06], [-0.08, -1.41, -0.3], [0.07, -0.35, -1.33]]}, {"site": "N1", "mean": -0.42, "tensor": [[-0.3, 0.13, -0.23], [0.16, 0.01, 0.21], [-0.36, 0.08, -0.99]]}, {"site": "N2", "mean": -0.35, "tensor": [[-0.32, -0.15, -0.16], [-0.17, -0.45, -0.44], [-0.13, -0.3, -0.27]]}, {"site": "N3", "mean": -0.51, "tensor": [[-0.32, -0.01, -0.01], [-0.09, -0.52, -0.32], [-0.11, -0.07, -0.67]]}, {"site": "N4", "mean": -0.46, "tensor": [[-0.3, 0.06, 0.04], [0.28, -0.84, -0.03], [0.15, -0.28, -0.25]]}, {"site": "N5", "mean": -0.68, "tensor": [[-0.35, 0.05, -0.48], [0.09, -0.2, 0.27], [-0.44, 0.1, -1.49]]}, {"site": "N6", "mean": -0.76, "tensor": [[-0.59, 0.05, -0.15], [0.08, -0.83, -0.04], [-0.19, 0.06, -0.85]]}, {"site": "N7", "mean": -0.41, "tensor": [[-0.34, -0.13, 0.05], [0.08, -0.77, -0.06], [0.11, -0.48, -0.13]]}, {"site": "H1", "mean": 0.95, "tensor": [[0.56, -0.3, 0.61], [-0.17, 0.31, -0.4], [0.57, -0.64, 1.98]]}, {"site": "H2", "mean": 0.25, "tensor": [[0.21, 0.04, -0.04], [0.06, 0.4, 0.03], [-0.03, 0.03, 0.15]]}, {"site": "H3", "mean": 0.66, "tensor": [[0.43, 0.26, 0.19], [0.31, 0.79, 0.43], [0.17, 0.4, 0.75]]}, {"site": "H4", "mean": 0.6, "tensor": [[0.38, -0.12, -0.13], [-0.23, 0.92, 0.26], [-0.22, 0.36, 0.51]]}]}, "ground_state": {"method": "r²SCAN+rVV10", "program": "dft", "energy_above_hull_meV_per_atom": 187, "magnetic_order": "none"}, "notes_on_the_results": {"notes": ["Light that passes straight through the layers has indices of 1.470 and 1.622, which differ by 0.152."]}, "run_times": {"this_property": ["HSE06 single point (32 atoms, 8 k-points): 17 s on 16 vCPUs (AMD EPYC).", "HSE06 DFPT permittivity and Born charges with their ground state (32 atoms, 8 k-points, further k-points of its own for the field's response): 95 s on 16 vCPUs (AMD EPYC).", "Together these used 30 vCPU-minutes."]}}